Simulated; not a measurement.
{"formula": "InRhF6", "space_group": "R-3", "property": "infrared spectrum", "method": {"name": "r²SCAN, from the harmonic vibrations at Γ and the Born charges", "program": "dft", "known_error": "In our tests of r²SCAN on 200 measured infrared and Raman lines of 41 crystals, half of the frequencies were within 1.6% and nine in ten within 7%, soft ones worst, but no intensity was compared with a measurement."}, "notes": ["By symmetry, the optical modes are 3Ag + 3Eg, seen in Raman spectra alone; and 4Au + 4Eu, seen in infrared spectra alone.", "Only a few kinds of bond are examined in naming a mode's motion, so it may also stretch others.", "The lines are at their harmonic, transverse frequencies. Stability away from Γ wasn't calculated. Intensities are areas, averaged over directions and for a mole of the formula as it's written. A relative one has the largest as 100, and is null where symmetry forbids the line. Brackets give the direction of the field that is absorbed. Only the main shares of the kinetic energy are given.", "The remaining notes are on the crystal's structure and ground state.", "In our tests on compounds of Rh, Ir, Pd, Pt or Au with oxygen or a halogen, the gap in r²SCAN was typically 30 to 50% narrower than HSE06's, which may itself be too wide."], "values": {"infrared_active_lines": 8, "strongest_line_cm-1": 529, "its_intensity_km_per_mol": 1076, "total_intensity_km_per_mol": 2138, "highest_polar_longitudinal_frequency_cm-1": 624, "lines": [{"frequency_cm-1": 144, "symmetry": "Eg", "relative_intensity": null, "raman_active": true, "kinetic_energy": "F 100%"}, {"frequency_cm-1": 168, "symmetry": "Eu (⊥ c)", "relative_intensity": 11, "raman_active": false, "kinetic_energy": "F 56%, In 36%"}, {"frequency_cm-1": 173, "symmetry": "Au (∥ c)", "relative_intensity": 9, "raman_active": false, "kinetic_energy": "F 50%, In 45%"}, {"frequency_cm-1": 207, "symmetry": "Eu (⊥ c)", "relative_intensity": 2, "raman_active": false, "kinetic_energy": "F 65%, Rh 21%"}, {"frequency_cm-1": 229, "symmetry": "Ag", "relative_intensity": null, "raman_active": true, "kinetic_energy": "F 100%"}, {"frequency_cm-1": 247, "symmetry": "Au (∥ c)", "relative_intensity": 0, "raman_active": false, "kinetic_energy": "F 74%, Rh 26%"}, {"frequency_cm-1": 270, "symmetry": "Ag", "relative_intensity": null, "raman_active": true, "kinetic_energy": "F 100%"}, {"frequency_cm-1": 291, "symmetry": "Eg", "relative_intensity": null, "raman_active": true, "kinetic_energy": "F 100%"}, {"frequency_cm-1": 370, "symmetry": "Au (∥ c)", "relative_intensity": 1, "raman_active": false, "kinetic_energy": "F 63%, Rh 18%, In 18%"}, {"frequency_cm-1": 377, "symmetry": "Eu (⊥ c)", "relative_intensity": 13, "raman_active": false, "kinetic_energy": "F 64%, Rh 23%"}, {"frequency_cm-1": 525, "symmetry": "Au (∥ c)", "relative_intensity": 62, "raman_active": false, "kinetic_energy": "F 79%, Rh 19%", "motion": "stretches Rh–F"}, {"frequency_cm-1": 526, "symmetry": "Eg", "relative_intensity": null, "raman_active": true, "kinetic_energy": "F 100%", "motion": "stretches Rh–F and In–F"}, {"frequency_cm-1": 529, "symmetry": "Eu (⊥ c)", "relative_intensity": 100, "raman_active": false, "kinetic_energy": "F 81%, Rh 17%", "motion": "stretches Rh–F"}, {"frequency_cm-1": 603, "symmetry": "Ag", "relative_intensity": null, "raman_active": true, "kinetic_energy": "F 100%", "motion": "stretches Rh–F and In–F"}]}, "structure": {"cell": {"a": 5.056, "c": 14.168}, "sites": [["In", "3a", 0, 0, 0], ["Rh", "3b", 0, 0, 0.5], ["F", "18f", 0.0122, 0.3526, 0.2483]], "relaxed_in": "r²SCAN", "starting_structure": "a calculated one, made by putting other elements into a structure from the Materials Project or the Crystallography Open Database and relaxing it with the learned potential PET-OMat"}, "ground_state": {"method": "r²SCAN", "program": "dft", "energy_above_hull_meV_per_atom": 19, "magnetic_order": "none"}, "notes_on_the_results": {"notes": ["The Born charges, as means over directions and each element's atoms, are 3.61 for In, 2.84 for Rh and −1.07 for F. A line's dipole needn't follow from the mean Born charges, since their principal values run from −2.11 to −0.51 for F."]}, "run_times": {"this_property": ["r²SCAN DFPT Γ-point phonons, permittivity and Born charges with their ground state (8 atoms, 162 k-points, further k-points of its own for the field's response): 17 s on 16 vCPUs (AMD EPYC)."]}}